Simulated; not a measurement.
{"formula": "TlCaScBr6", "space_group": "P-31c", "property": "relaxed structure and formation energy", "method": {"name": "r²SCAN+rVV10", "program": "our DFT code"}, "notes": ["A learned potential took the relaxation's first steps, and DFT finished it. No distortion of lower symmetry was looked for, except any that an order of spins or orbitals brings, so the crystal may be unstable against one.", "The values with spin–orbit coupling rest on a further run, with no atom moved. All the others leave it out. In our tests on six compounds, our DFT code and VASP differed by 0.01 eV per atom on average in the coupling's effect on the formation energy.", "The hull is built from a list of measured and predicted phases of these elements, in the same method. Most of those were relaxed by a learned potential and then loosely by DFT, which in a few left the potential's cell as it was.", "In our tests the cohesive energies of 22 transition metals missed by 0.4 eV per atom on average, and a compound carries its elements' errors in proportion.", "Without spin–orbit coupling, which lowers free atoms of Tl, Pb, Bi and Po, the cohesive energy is too high.", "Our list of phases has no other structure of this formula, so none was compared.", "The gap of a halide in r²SCAN+rVV10 is typically 25 to 35% too narrow, by our tests."], "structure": {"cell": {"a": 7.213, "c": 13.596}, "sites": [["Tl", "2b", 0, 0, 0], ["Ca", "2c", "1/3", "2/3", 0.25], ["Sc", "2d", "2/3", "1/3", 0.25], ["Br", "12i", 0.0229, 0.3839, 0.6347]], "relaxed_in": "r²SCAN+rVV10", "before_relaxation": {"source": "a calculated one from the Alexandria database", "space_group": "P-31c", "cell": {"a": 7.293, "c": 14.308}, "sites": [["Tl", "2b", 0, 0, 0], ["Ca", "2c", "1/3", "2/3", 0.25], ["Sc", "2d", "2/3", "1/3", 0.25], ["Br", "12i", 0.0239, 0.3821, 0.6404]]}}, "values": {"formation_energy_eV_per_atom": -1.831, "energy_above_hull_meV_per_atom": 29, "cohesive_energy_eV_per_atom": 3.79, "band_gap_eV": 2.92, "gap_is_direct": false, "least_direct_gap_eV": 3.05, "density_g_per_cm3": 4.17, "volume_Å3_per_atom": 34.03, "magnetic_order": "none", "formation_energy_with_spin_orbit_eV_per_atom": -1.808, "band_gap_with_spin_orbit_eV": 2.87, "least_direct_gap_with_spin_orbit_eV": 2.97, "dimensions_of_bonding": 3, "is_polar": false, "nearest_neighbours_Å": {"Sc–Br": 2.66, "Ca–Br": 2.87, "Tl–Br": 3.25}, "neighbours": {"Tl": "6 Br at 3.25 Å [TlBr₆ octahedron]", "Ca": "6 Br at 2.87 Å [CaBr₆ octahedron, angles 78 to 97°]", "Sc": "6 Br at 2.66 Å [ScBr₆ octahedron, angles 86 to 97°]", "Br": "1 Sc at 2.66 Å, 1 Ca at 2.87 Å and 1 Tl at 3.25 Å"}, "lowest_mixture_of_other_formulas": [{"formula": "TlCaBr3", "space_group": "Cmcm", "share_of_atoms": 0.556, "formation_energy_eV_per_atom": -1.785, "structure_is_from": "the Materials Project"}, {"formula": "ScBr3", "space_group": "R-3", "share_of_atoms": 0.444, "formation_energy_eV_per_atom": -1.954, "structure_is_by_analogy": true}], "energy_above_that_mixture_meV_per_atom": 29}, "notes_on_the_results": {"notes": ["Through its 6 Br, Tl shares corners with 6 Ca and 6 Sc. Through its 6 Br, Ca shares edges with 3 Sc, and corners with 6 Tl. Through its 6 Br, Sc shares edges with 3 Ca, and corners with 6 Tl.", "The formation energy is relative to hcp Tl, fcc Ca, hcp Sc (ferromagnetic in r²SCAN+rVV10, unlike the real metal; the moments lower that metal by about 40 meV per Sc atom) and solid Br₂.", "No moments survive from a start with parallel spins.", "The band gap is indirect, from Γ to M. The least direct gap lies at Γ."], "on_the_method": {"known_error": "On compounds with a large volume per atom in our tests, it missed measured formation enthalpies by 0.06 eV per atom and volumes by 1.7% on average. Its competing phases and elements may have used any of our builds. Put on one zero, their energies agreed within 0.13 meV per atom in nine of ten, but about one magnetic run in fifty ended in another state."}}, "run_times": {"relaxation_and_ground_state": ["The learned potential PET-MAD, first guess at the structure, which DFT may not use (18 atoms): 13 s on 4 vCPUs (Intel Xeon).", "Our DFT code, r²SCAN+rVV10 single point (18 atoms, 32 k-points, spin-polarised): 6 s on 16 vCPUs (AMD EPYC).", "Our DFT code, r²SCAN+rVV10 single point (18 atoms, 12 k-points): 17 s on 4 vCPUs (Intel Xeon).", "Our DFT code, r²SCAN+rVV10 relaxation, 2 runs (18 atoms): 7 s (75 k-points, 2 steps) and 10 s (32 k-points, 7 steps) on 16 vCPUs (AMD EPYC).", "Our DFT code, r²SCAN+rVV10 single point with band energies, 2 runs (18 atoms, 32 k-points): 9 s (bands at 29 k-points) and 10 s (bands at 9 k-points) on 16 vCPUs.", "Our DFT code, r²SCAN+rVV10+SOC single point with band energies (18 atoms, 12 k-points, bands at 9 k-points): 11 s on 16 vCPUs (AMD EPYC).", "Together these used 16 vCPU-minutes."]}}